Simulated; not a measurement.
{"material": "amorphous Ge₄₂S₃₅Se₂₃", "nominal_atomic_percent": {"Ge": 42.0, "S": 35.0, "Se": 23.0}, "how_its_cells_were_made": "A learned potential (a NEP) cooled 6 melts of about 100 atoms (starting temperature 1200 K) at 0.7 K/ps, under 0.3 GPa, and another, PET-MAD, annealed them. VASP, in r²SCAN+rVV10 without spin, then relaxed each glass's atoms and volume at 0 K. The melts were cooled under a load, which was chosen to bring six trial glasses near their measured densities. So fast a quench leaves more disorder than a real glass has, and the composition may really crystallise or unmix.", "cell": "Number 6 of 6. One cell's values scatter about the glass's.", "atoms_in_the_cell": {"Ge": 42, "S": 35, "Se": 23}, "structure": {"method": "A learned potential's quench, last relaxed in r²SCAN+rVV10 by our DFT code.", "cubic_cell_side_angstrom": 13.752, "positions_angstrom": {"Ge": [[1.27, 5.04, 12.29], [6.9, 13.66, 12.06], [9.81, 10.72, 8.75], [3.86, 12.18, 1.62], [6.48, 11.63, 9.28], [12.7, 3.26, 6.25], [2.67, 7.71, 7.1], [1.83, 7.33, 9.93], [6.55, 13.12, 3.15], [12.47, 11.74, 6.24], [5.72, 9.42, 8.28], [3.87, 6.02, 8.57], [4.62, 13.25, 9.27], [4.81, 1.84, 2.92], [0.44, 5.98, 4.87], [9.95, 4.13, 8.4], [9.94, 11.93, 3.35], [10.84, 6.09, 5.43], [7.5, 2.53, 13.69], [7.87, 3.19, 11.26], [0.16, 1.69, 10.24], [13.24, 7.92, 12.72], [11.52, 3.15, 13.04], [6.74, 2.33, 8.62], [8.39, 6.82, 2.67], [3.96, 5.2, 0.77], [1.61, 13.33, 0.89], [10.65, 8.91, 1.18], [10.23, 1.81, 2.46], [2.1, 2.02, 0.81], [5.82, 7.77, 5.39], [2.3, 4.0, 2.3], [0.12, 12.01, 13.02], [0.66, 11.51, 9.6], [6.41, 4.77, 0.51], [10.31, 9.42, 11.41], [5.91, 8.14, 0.69], [2.68, 8.74, 0.86], [11.99, 13.71, 0.06], [1.42, 0.38, 7.0], [7.16, 6.47, 8.25], [0.64, 10.98, 3.14]], "S": [[0.35, 4.93, 6.81], [12.78, 9.26, 0.68], [0.32, 4.66, 3.05], [6.88, 6.66, 13.1], [10.66, 9.83, 3.23], [4.25, 7.16, 1.92], [9.65, 4.44, 10.61], [11.14, 11.3, 10.49], [0.04, 6.05, 0.09], [3.37, 5.77, 12.41], [4.24, 9.39, 6.54], [1.09, 13.29, 3.03], [12.47, 7.38, 4.64], [8.9, 8.92, 9.74], [8.08, 1.19, 10.07], [0.38, 5.49, 10.34], [7.01, 1.58, 3.24], [7.44, 8.66, 7.01], [4.42, 1.86, 0.73], [0.81, 8.38, 8.1], [6.04, 3.89, 10.07], [1.79, 1.93, 8.73], [8.3, 12.17, 8.03], [9.56, 3.32, 0.75], [1.29, 2.78, 12.54], [7.12, 11.45, 11.37], [11.07, 3.97, 4.82], [5.5, 5.8, 6.67], [5.34, 7.63, 9.61], [0.97, 13.24, 11.24], [6.13, 12.2, 1.18], [8.87, 6.97, 4.85], [7.34, 8.8, 2.29], [11.51, 7.55, 11.38], [7.01, 5.11, 2.7]], "Se": [[11.62, 2.47, 8.2], [3.19, 10.25, 2.94], [4.23, 13.39, 3.85], [8.17, 3.34, 7.01], [13.0, 13.17, 8.09], [3.76, 3.53, 4.14], [10.91, 0.96, 11.98], [2.37, 7.27, 4.73], [2.97, 11.75, 8.56], [0.78, 10.85, 5.6], [4.56, 0.43, 11.41], [12.55, 1.92, 1.41], [7.85, 11.81, 4.55], [0.12, 1.64, 5.15], [11.47, 13.22, 4.62], [4.58, 9.67, 13.26], [10.69, 6.31, 7.79], [9.72, 13.16, 1.27], [1.26, 9.03, 11.69], [10.33, 6.57, 1.36], [9.15, 9.93, 13.41], [5.15, 1.06, 7.47], [11.06, 9.94, 6.89]]}}, "density": {"method": "The volume that VASP's r²SCAN+rVV10 gave after the learned potential's quench.", "known_error": "It was about 4% under the measured density in 32 chalcogenide glasses and films.", "g_per_cm3": 3.82}, "thermal_conductivity": {"method": "Calculated by the harmonic theory of Allen and Feldman, in r²SCAN+rVV10 without spin, by our plane-wave PAW DFT code. That relaxed the cell's atoms again at its volume, to 0.003 eV/Å, and found its force constants by perturbation theory, at 300 eV and Γ. They were interpolated to 4×4×4 wavevectors, with the long-ranged forces of the Born charges. A mode's diffusivity sums its couplings to the others by the heat flux, and we gave that sum's delta function a Gaussian's standard deviation of 0.52 meV, which is four spacings of the lower half of the modes. The modes have Bose–Einstein statistics, and the structure is frozen at every temperature. Anharmonicity, the long free paths of sound waves, any electrons' heat and a film's interfaces are left out.", "known_error": "It usually reads low, and it failed its check on changes. For about 35 chalcogenide glasses and films at room temperature, it gave a median of about 0.75 of the measured value, and 0.6 to 1.15 for eight in ten. Most bulk selenides read about 0.7, as did Ge₂Sb₂Te₅, the best-measured film, while one laboratory's films and two Te-rich glasses mostly read high. It followed the changes among bulk Ge–Ga–Se glasses, but among like tellurides it did worse than assuming none. Other temperatures are unchecked, and many such glasses soften or crystallise below 600 K.", "at_300_k_w_per_m_k": 0.193, "along_x_y_and_z_at_300_k_w_per_m_k": [0.224, 0.174, 0.181], "by_temperature_w_per_m_k": {"100 K": 0.163, "150 K": 0.178, "200 K": 0.186, "250 K": 0.191, "300 K": 0.193, "400 K": 0.196, "500 K": 0.197, "600 K": 0.198}}, "dielectric_response": {"method": "Perturbation theory in r²SCAN+rVV10 by our DFT code, on one shifted k-point, with the ions' part from the harmonic modes at Γ. One soft mode can dominate that part in a cell.", "known_error": "These weren't checked against measurements, and defect levels in a quenched cell's gap can inflate them. In 99 chalcogenide cells the electronic constant was a median 6% above that of a method in VASP, and the static one 9%.", "electronic_dielectric_constant": 7.46, "static_dielectric_constant": 12.1, "mean_born_charges_e": {"Ge": 2.27, "S": -1.73, "Se": -1.5}}, "run_times": ["r²SCAN+rVV10 relaxation, perturbation theory with a field and Allen–Feldman sums in our DFT code (100 atoms): 755 s on 16 vCPUs (AMD EPYC)."]}